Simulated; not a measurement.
{"formula": "GdRu2", "space_group": "P6_3/mmc", "property": "relaxed structure and formation energy", "method": {"name": "r²SCAN", "program": "dft", "known_error": "On alloys and other crystals with few anions or none in our tests, it missed measured formation enthalpies by 0.05 eV per atom and volumes by 1.5% on average. Its competing phases and elements may have used one too. Put on one zero, their energies agreed within 0.13 meV per atom in nine of ten, but about one magnetic run in fifty ended in another state."}, "notes": ["A learned potential took the relaxation's first steps, and DFT finished it. No distortion of lower symmetry was looked for, except any that an order of spins or orbitals brings, so the crystal may be unstable against one.", "The hull is built from a list of measured and predicted phases of these elements, in the same method. Most of those were relaxed by a learned potential and then loosely by DFT, which in a few left the potential's cell as it was.", "In our tests the cohesive energies of 22 transition metals missed by 0.4 eV per atom on average, and a compound carries its elements' errors in proportion.", "The states at the Fermi level are averaged over about 0.1 eV.", "A label such as Ru1 counts that element's sites, in the structure's order.", "The formation energy is relative to ferromagnetic hcp Gd and hcp Ru.", "r²SCAN can give a metal moments that are too large, or that the real one lacks, and can choose the wrong order."], "caution": "Some of these results are doubtful; see the notes after them.", "structure": {"cell": {"a": 5.271, "c": 8.928}, "sites": [["Gd", "4f", "1/3", "2/3", 0.0665], ["Ru", "2a", 0, 0, 0], ["Ru", "6h", 0.83, 0.66, 0.25]], "relaxed_in": "r²SCAN", "before_relaxation": {"source": "a calculated one from the Open Quantum Materials Database", "space_group": "P6_3/mmc", "cell": {"a": 5.271, "c": 8.945}, "sites": [["Gd", "4f", "1/3", "2/3", 0.0667], ["Ru", "2a", 0, 0, 0], ["Ru", "6h", 0.8298, 0.6596, 0.25]]}}, "values": {"formation_energy_eV_per_atom": -0.255, "energy_above_hull_meV_per_atom": 0, "cohesive_energy_eV_per_atom": 5.79, "band_gap_eV": 0.0, "states_at_fermi_level_per_eV_per_atom": 0.97, "unenhanced_sommerfeld_coefficient_mJ_per_K2_per_mol_of_atoms": 2.28, "density_g_per_cm3": 11.11, "volume_Å3_per_atom": 17.9, "magnetic_order": "ferrimagnetic", "kind_of_order_is_decided_in_this_method": true, "net_moment_μB_per_formula_unit": 6.24, "dimensions_of_bonding": 3, "is_polar": false, "nearest_neighbours_Å": {"Ru–Ru": 2.58, "Gd–Ru": 3.1}, "neighbours": {"Gd": "12 Ru (9 at 3.10 and 3 at 3.19 Å) and 4 Gd (3 at 3.27 and 1 at 3.28 Å)", "Ru1": "6 Ru at 2.72 Å and 6 Gd at 3.10 Å [icosahedron]", "Ru2": "6 Ru (2 at 2.58, 2 at 2.69 and 2 at 2.72 Å) and 6 Gd (4 at 3.10 and 2 at 3.19 Å) [icosahedron]"}, "lowest_mixture_of_other_formulas": [{"formula": "GdRu", "space_group": "Pm-3m", "share_of_atoms": 0.667, "formation_energy_eV_per_atom": -0.212, "structure_is_by_analogy": true}, {"formula": "Ru", "share_of_atoms": 0.333}], "energy_above_that_mixture_meV_per_atom": -113}, "measured": ["Measured: formation enthalpy -65.1 kJ/mol (powder, direct synthesis calorimetry).", "Measured: saturation moment per atom 2.12 μB (C14).", "Measured: saturation moment per atom 2.1 μB (MgZn2 type, 0 K)."], "notes_on_the_results": {"notes": ["Learned potentials relaxed some other structures of this formula and put them higher, and DFT didn't calculate them, so one may still be lower. The nearest is in space group Fd-3m, and is estimated to lie about 20 meV per atom higher.", "The relaxed crystal is itself among the listed phases, one built by analogy with a form of GdOs₂."]}, "run_times": {"relaxation_and_ground_state": ["r²SCAN single point, 14 runs (12 atoms, spin-polarised): from 40 s to 3.8 min (both of those: 196 k-points, light settings) on 4 vCPUs (AMD EPYC), summing to 31 min.", "r²SCAN single point, 12 runs (12 atoms, 196 k-points, spin-polarised, light settings): 31 s to 1.8 min each on 16 vCPUs (AMD EPYC), summing to 13 min.", "r²SCAN relaxation, 2 runs (12 atoms, 245 k-points, spin-polarised, 5 steps): 17 to 34 s each on 16 vCPUs (AMD EPYC).", "r²SCAN single point, 13 runs (12 atoms, 196 k-points, spin-polarised, light settings): 17 to 76 s each on 4 vCPUs (AMD EPYC), summing to 9.4 min.", "r²SCAN single point, 11 runs (12 atoms, spin-polarised): from 19 s to 51 s (both of those: 196 k-points, light settings) on 16 vCPUs (AMD EPYC), summing to 6.0 min.", "r²SCAN single point with band energies (12 atoms, 600 k-points, bands at 125 k-points, spin-polarised): 47 s on 16 vCPUs (AMD EPYC).", "Together these used 8.1 vCPU-hours."]}}